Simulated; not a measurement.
{"formula": "LiYCoF6", "space_group": "P4_2nm", "property": "magnetic ground state among collinear orders", "method": {"name": "r²SCAN+U (U = 2.3 eV on Co)", "program": "dft", "known_error": "On oxides and halides with a U in our tests, it told rightly whether a magnet has a net moment or is an antiferromagnet in 158 of 184, missed measured ordered moments by 0.3 μB on average, and gave an order to 10 of 11 that really have none. Its competing phases and elements may have used any of our builds. Put on one zero, their energies agreed within 0.13 meV per atom in nine of ten, but about one magnetic run in fifty ended in another state."}, "notes": ["The moments are spins alone, and a site's is that within a sphere whose radius is about 0.4 of its atom's shortest bond.", "In our tests on five chlorides and bromides, the gap in r²SCAN with a U was up to 1.5 eV too narrow. We have tested no fluoride, whose gap may be several eV too narrow."], "caution": "Some of these results are doubtful; see the notes after them.", "values": {"magnetic_order": "ferromagnetic", "kind_of_order_is_decided_in_this_method": false, "net_moment_μB_per_formula_unit": 3.0, "magnetisation_T": 0.31, "site_moments_μB": {"Co": 2.65}, "list_of_orders": [{"order": "spins opposed in half of the Co–Co pairs at 4.86 Å and half at 5.94 Å", "energy_meV_per_magnetic_atom": -0.1}, {"order": "parallel spins", "energy_meV_per_magnetic_atom": 0}, {"order": "spins opposed in none of the Co–Co pairs at 4.86 Å and half at 5.94 Å", "energy_meV_per_magnetic_atom": 0.0}, {"order": "spins opposed in all of the Co–Co pairs at 4.86 Å and half at 5.94 Å", "energy_meV_per_magnetic_atom": 0.0}]}, "structure": {"cell": {"a": 4.859, "c": 9.687}, "sites": [["Li", "2a", 0, 0, 0], ["Y", "2a", 0, 0, 0.3365], ["Co", "2a", 0, 0, 0.6695], ["F", "4c", 0.1848, 0.1848, 0.8358], ["F", "4c", 0.2013, 0.2013, 0.5108], ["F", "4c", 0.2052, 0.2052, 0.165]], "relaxed_in": "r²SCAN+U (U = 2.3 eV on Co)", "starting_structure": "a calculated one from the Alexandria database"}, "ground_state": {"method": "r²SCAN+U", "program": "dft", "energy_above_hull_meV_per_atom": 82}, "notes_on_the_results": {"notes": ["By their coarse meshes of k-points, the list's energies can be several meV off.", "The lowest orders that were compared lie within 1 meV per magnetic atom of each other, so in this method the crystal would order only below about 10 K, if at all, unless other pairs of spins couple more strongly.", "The magnetic order is undecided, since the lowest states are too close to rank with confidence. One of them has opposed spins and no net moment, and the values are for another.", "No state is clearly lower than this one, of those found from eight collinear starts. The list's distances and energies, per Co, are from rougher runs with fewer k-points, on the structure relaxed from parallel spins. With the full k-points, and relaxed only where that promised a gain, the best other state lies 0.1 meV per Co lower. That is so slight that parallel spins are shown by convention. The list leaves out further states, from +0.1 up.", "The electrons with a U may settle in several states, and this is the lowest that a search found in this cell."]}}